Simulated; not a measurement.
{"fragment": "AlCl3", "formula": "AlCl3", "covered_by": "I*, 10 in the cell, or 6.8 a nm²", "face": "θ-CuAl₂(001)", "about": "Part of a network of reactions for the thermal atomic layer deposition of CuAl2 on itself. The slab was cut from the crystal at rev-vdW-DF2's lattice (a = 6.044, c = 4.870 Å), and is 7.1 Å thick, with its lowest 55% of atoms held and Al outermost. In rev-vdW-DF2 it had the lowest surface energy of 29 endings of 9 low-index faces that aren't polar, each in its smallest cell, at chemical potentials midway between those of the film's equilibria with its two neighbouring solids. In rev-vdW-DF2's tests of this slab with Cl, CO and an adatom, a finer k-mesh than the energies' moved an energy of adsorption by up to 0.07 eV (5.8%), a wider cell (where the site was the same) by 0.02 eV (1.8%), and more held layers by 0.10 eV (8.0%), where the percentages are of those energies' mean size. The film is taken to be this form of the crystal, though it may grow in another, or be amorphous.", "method": "Plane-wave PAW DFT in our DFT code. rev-vdW-DF2 made the structures and vibrations, from starts that learned potentials proposed, and r²SCAN+rVV10, optB88-vdW and RPBE are single points on those structures. optB88-vdW is close kin to rev-vdW-DF2, so their agreement shows little. RPBE has no dispersion, so it binds large fragments too weakly, to the slab and to each other. A star marks what is adsorbed. Energies are electronic, with no zero-point energy unless they say so. PET-MAD ran with D3 dispersion. The slab is Al64Cu24, with its lowest 48 atoms held, in a cell of 1.46 nm² by 27.5 Å, with a dipole correction. Its k-mesh is 3×3 for structures and 3×3 for energies, which are extrapolated from a Gaussian smearing of 0.2 eV. Each energy had a search for lower electronic states. rev-vdW-DF2's also tested for a magnet, and the other methods have spin only where it found one. In a bond or a structure the slab's atoms are marked (s) and the layer's (l), and z is from the slab's highest atom under the layer alone. Atoms count as bonded within 1.22 times the sum of their covalent radii plus 0.1 Å, and hollows of different stacking aren't told apart. Wavenumbers are with the slab held still, so by the reduced mass the stretch of a bond to one of its atoms is too low, by up to about half where that atom is much the lighter. The layer is held still too, so the stretch of a heavy atom's bond to one of its light atoms can be several times too low. The layer's copies are spectators, and whatever the equation names is added to them. Every structure has that same count, which stay whole on the slab but are arranged anew, and its energy is taken against the layer alone, as its own search arranged it, which needn't be the lowest way. What is added can squeeze the spectators into the rest of a small cell, which can cost more than on a wide face at this coverage. Only a metal atom that is added, bare or in a complex, may bond to spectators, and not if one of its ligands is their like. Any other bond to one counts as another species, and so as another step. Whether such a layer would form, or last at a process's temperature, isn't tested here.", "the_layer_alone_in_rev-vdW-DF2": {"copies_by_their_bonds": {"I to 1 Al": 5, "I to 2 Al": 3, "I to 3 Al": 2}}, "known_errors": ["Against 9 binding energies of H, O and small molecules on Ru, Rh and Ir, derived from measurements, the mean absolute error was 0.33 eV (29% of the mean size) in rev-vdW-DF2, 0.49 (43%) in r²SCAN+rVV10, 0.33 (29%) in optB88-vdW and 0.29 (25%) in RPBE. In rev-vdW-DF2, all of them were too strong. RPBE's error is mostly that of NH₃ and two alkanes, which it binds too weakly or not at all. In rev-vdW-DF2, 7 differences between them of over 0.2 eV (0.61 on average) were 25% off, and 100% had the right sign. So rev-vdW-DF2 missed our pass mark (0.2 eV and 25%, with differences under 50% off and 85% right in sign). Trends between faces are barely tested. No measured case had a halogen, a precursor or a large ligand, or was on Mo or a compound.", "In all 26 whole reactions that were checked against tabulated enthalpies (of metal halides, carbonyls and RuO₄), all four methods put the way from the gaseous precursor to the film too far uphill, by a mean 1.6 to 1.9 eV a molecule (47% to 57% of the mean size). Their spread doesn't show this error, and how it's shared among the steps is unknown.", "That check is of clean faces. Among spectators only two values were checked, water's binding among O on Ru and CO's barrier to burning among O on Rh (with 0.44 of a layer, against the measured 0.5), and the mean absolute error was 0.18 eV (20% of the mean size) in rev-vdW-DF2, 0.33 (37%) in r²SCAN+rVV10, 0.18 (21%) in optB88-vdW and 0.27 (30%) in RPBE. These are too few for a pass.", "A lower arrangement may exist. A fragment that is no step's reactant has seldom had such a start.", "Of 161 random states and tops on covered faces, a search twice as long from another seed found one lower by over 0.1 eV for 29 (18%), by 1.12 eV at most, and only a higher one for 25. It found one for 1 of the 2 that had none.", "In 14 random cases with no spin in the narrower cells, VASP's r²SCAN+rVV10 gave the saddles' heights over their two ends within 0.008 eV of this program's on average (1.0% of their mean size), and 0.04 eV at worst."], "search": "The learned potential PET-MAD relaxed 112 starts, and then 96 changes to the lowest. The starts brought the free molecule down onto the layer or into a hole in it, or took its poses from the clean face, so a lower form may lie behind a barrier. Some were set aside, as two spectators came within bonding distance (8 starts); one of the slab's atoms left its site (4 starts); a spectator rose out of contact with the slab (2 starts). Another learned potential relaxed the lowest again. DFT relaxed 5 of the proposed structures.", "reaction": "AlCl3(g) → AlCl3*", "its_energy_eV": {"covered": {"rev-vdW-DF2": -0.74, "r²SCAN+rVV10": -0.83, "optB88-vdW": -0.81, "RPBE": -0.05, "range": "0.78 eV, 128% of their mean size (0.09 eV without RPBE)", "signs": "agree"}, "clean": {"rev-vdW-DF2": -1.83, "r²SCAN+rVV10": -1.8, "optB88-vdW": -1.92, "RPBE": -1.13}}, "rise_from_the_clean_face_eV": {"rev-vdW-DF2": 1.09, "r²SCAN+rVV10": 0.97, "optB88-vdW": 1.12, "RPBE": 1.08, "range": "0.15 eV, 14% of their mean size (0.15 eV without RPBE)", "signs": "agree"}, "in_rev-vdW-DF2": {"bonded": "it lies clear of the slab; Al to a spectator's I", "bonded_on_the_clean_face": "Al to 1 Al; Cl to 1 Al (×2)", "bonds_to_the_slab_Å": "none, and the nearest contact is 4.76 Å", "own_bonds_Å": {"Al1–Cl2": 2.13, "Al1–Cl3": 2.11, "Al1–Cl4": 2.13}, "bader_charge_e": -0.09, "bader_charges_e": {"Al1": 2.33, "Cl2": -0.81, "Cl3": -0.8, "Cl4": -0.82}, "work_function_eV": {"the_layer_alone": 4.96, "with_it": 5.78}, "wavenumbers_cm-1": "20 29 37 75 77 86 142 143 215 362 523 550", "to_the_nearest_spectators_Å": ["Al1–I(l) 2.75", "Cl4–I(l) 3.69", "Cl2–I(l) 3.73"], "structure_Å": "Al1 0.00 0.00 5.00; Cl2 -0.61 -2.02 5.27; Cl3 1.45 0.76 6.33; Cl4 -1.60 1.31 4.49; I(l) 1.48 -0.18 2.69; I(l) -4.38 0.45 2.22; I(l) -1.52 -1.76 1.66"}, "notes": ["AlCl3* is bound differently on the clean face (Al to 1 Al; Cl to 1 Al (×2)), so the two faces' values are of unlike states."], "notes_on_the_results": {"doubts": ["AlCl3*, with the layer, moves an atom of the slab by about 0.76 Å, so it doesn't simply lie on the face as that was cut."]}, "run_times": ["a search for a fragment's layers with the learned potential PET-MAD (104 atoms): 2,103 s on 16 vCPUs (AMD EPYC).", "anneals by molecular dynamics, and relaxations with a learned potential, and not DFT (98 atoms): 121 s on one shared H100.", "relaxations with a learned potential, and not DFT, 2 runs (98 to 102 atoms): 1 to 2 s each on one shared H100.", "rev-vdW-DF2 relaxation of a slab in our DFT code, 10 runs (98 to 102 atoms): 111 to 529 s each on 16 vCPUs (AMD EPYC, Intel Xeon).", "rev-vdW-DF2 single point on a slab in our DFT code, with a search for lower electronic states, 7 runs (98 to 102 atoms): 34 to 475 s each on 16 vCPUs (AMD EPYC).", "a search for a fragment's poses with the learned potential PET-MAD (92 atoms): 775 s on 16 vCPUs (AMD EPYC).", "a search for a fragment's poses among spectators with the learned potential PET-MAD (102 atoms): 1,694 s on 16 vCPUs (Intel Xeon).", "r²SCAN+rVV10 single point on a slab in our DFT code, with a search for lower electronic states, 4 runs (98 to 102 atoms): 124 to 186 s each on 16 vCPUs (AMD EPYC).", "optB88-vdW single point on a slab in our DFT code, with a search for lower electronic states, 4 runs (98 to 102 atoms): 48 to 175 s each on 16 vCPUs (AMD EPYC, Intel Xeon).", "RPBE single point on a slab in our DFT code, with a search for lower electronic states, 4 runs (98 to 102 atoms): 36 to 51 s each on 16 vCPUs (AMD EPYC, Intel Xeon).", "rev-vdW-DF2 force constants of an adsorbate by finite differences in our DFT code (102 atoms): 892 s on 16 vCPUs (Intel Xeon).", "rev-vdW-DF2 relaxation with a molecule's height held in our DFT code, with the learned potential PET-MAD choosing the steps, 2 runs (102 atoms): 212 to 278 s each on 16 vCPUs (AMD EPYC)."]}